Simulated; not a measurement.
{"formula": "LaBi3S6", "space_group": "P2_1/m", "property": "pair of antisites", "of": {"defect": "Bi and La on each other's sites", "charge": 0}, "method": {"name": "r²SCAN+rVV10 supercell, relaxed in a fixed cell", "program": "dft", "known_error": "It wasn't checked against measurement; in our tests larger cells changed it by up to 0.52 eV, and may change it by more where the two atoms aren't neighbours or leave their sites."}, "notes": ["Two nearby atoms of unlike elements, from among Bi and La, were exchanged in a supercell of 60 atoms that repeats every 11.5 Å, and all atoms were relaxed in the fixed cell.", "Only the neutral defect was calculated, though in a crystal with a gap a charged one may cost less.", "An element's sites are numbered in the order in which the structure lists them.", "The values leave out spin–orbit coupling.", "The remaining notes are on the crystal's structure and ground state.", "Without spin–orbit coupling, the gap in r²SCAN+rVV10 of a compound of Pb, Bi or Po can be far wider than the real one, as it is in PbTe and Bi₂Te₃.", "With spin–orbit coupling a gap in r²SCAN+rVV10 is usually too narrow, so it needn't be nearer the real one than the gap without."], "structure": {"cell": {"a": 11.668, "b": 4.03, "c": 11.524, "beta": 106.64}, "sites": [["La", "2e", 0.1902, 0.25, 0.0418], ["Bi", "2e", 0.3346, 0.25, 0.4365], ["Bi", "2e", 0.5932, 0.25, 0.1546], ["Bi", "2e", 0.9818, 0.25, 0.6888], ["S", "2e", 0.1168, 0.25, 0.4721], ["S", "2e", 0.2521, 0.25, 0.8032], ["S", "2e", 0.5823, 0.25, 0.4063], ["S", "2e", 0.6097, 0.25, 0.9276], ["S", "2e", 0.7804, 0.25, 0.7535], ["S", "2e", 0.9628, 0.25, 0.1131]], "relaxed_in": "r²SCAN+rVV10", "starting_structure": "a calculated one from the Open Quantum Materials Database"}, "values": {"energy_to_exchange_two_nearby_atoms_eV": 0.2}, "ground_state": {"method": "r²SCAN+rVV10", "program": "dft", "energy_above_hull_meV_per_atom": 3, "magnetic_order": "none"}, "notes_on_the_results": {"notes": ["The cheapest pair is Bi3–La (4.61 Å), whose exchange takes 0.20 eV.", "The mean distance to the atoms that were nearest to each site goes from 2.82 to 2.94 Å with La on Bi3's site (5 S) and from 3.01 to 3.03 Å with Bi on La's site (8 S, which end at 2.66 to 3.37 Å). Those atoms are each site's nearest before the swap, and needn't be so afterwards.", "The crystal's gap in r²SCAN+rVV10 is 1.64 eV, and the swap leaves no level deep in it, and no free electrons or holes.", "One Bi lies 7.0 Å away, about as far as the supercell reaches, yet its bond to one S, which is 6.3 Å from the defect, goes from 2.98 to 2.86 Å. So the distortion may be that of the defect and its copies together, and a lone one's may differ. A learned potential (PET-OMat) gave DFT its first guesses, and found no other low minimum by pushing the atoms around this pair, leaving aside any in which it goes back. Also relaxed: Bi3–La (4.10 Å), 0.03 eV higher; Bi1–La (4.37 Å), 0.20 eV higher; Bi2–La (4.51 Å), 0.33 eV higher; Bi2–La (4.34 Å), 0.40 eV higher."]}, "run_times": {"this_property": ["The learned potential PET-OMat, relaxations of a supercell with an antisite pair (60 atoms, 5 defect positions): 29 s on 16 vCPUs (AMD EPYC).", "r²SCAN+rVV10 relaxation in a fixed cell, 6 runs (60 atoms, 4 k-points): from 23 s to 29 s (both of those: 6 steps) on 16 vCPUs (AMD EPYC), summing to 2.6 min.", "r²SCAN+rVV10 single point, 14 runs: from 7 s (20 atoms, 36 k-points) to 37 s (60 atoms, 12 k-points) on 16 vCPUs (AMD EPYC), summing to 5.8 min.", "r²SCAN+rVV10 single point (20 atoms, 12 k-points): 13 s on 4 vCPUs (AMD EPYC).", "Together these used 2.4 vCPU-hours.", "Its runs, timed or not, include those on the perfect crystal."]}}